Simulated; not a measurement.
{"formula": "Y2NiIn8", "space_group": "P4/mmm", "property": "optical response and colour of a metal", "method": {"name": "r²SCAN", "program": "dft", "known_error": "In our tests on 21 metals, its reflectance near 633 nm missed the measured one by 4 percentage points in the median, but by 19 to 28 in copper, TiN and AuAl₂, and in an earlier test by 38 in VN."}, "notes": ["The spectrum is that of independent particles, without local fields or spin–orbit coupling. The free electrons' damping isn't calculated, but taken as 0.1 eV. The transitions between bands are smeared by 0.1 eV, and their lifetimes, which would smooth peaks and dips, are left out.", "A reflectance is a flat surface's at normal incidence, and the colour is that of its mirror reflection in daylight. They and ε are means over polarisations. The film is free-standing and has that mean ε, and the sunlight is AM1.5G. The sphere is far smaller than the wavelength, and a value for a range is a mean over photon energy.", "The lowest plasmon is taken as the first energy at which ε₁ rises through zero with an ε₂ under 2, or under 5 if that zero is sharp. The strongest peak of energy loss can lie far higher. Over 8 eV ε₁ often grazes zero, so the plasmon can be many eV wide, and another zero could have counted. Its energy hasn't been tested against measurement."], "structure": {"cell": {"a": 4.591, "c": 12.023}, "sites": [["Y", "2g", 0, 0, 0.3084], ["Ni", "1a", 0, 0, 0], ["In", "2e", 0, 0.5, 0.5], ["In", "2h", 0.5, 0.5, 0.306], ["In", "4i", 0, 0.5, 0.1207]], "relaxed_in": "r²SCAN", "starting_structure": "a calculated one from the Open Quantum Materials Database"}, "values": {"unscreened_plasma_energy_of_free_electrons_eV": 4.95, "least_unscreened_plasma_energy_over_polarisations_eV": 3.65, "polarisation_of_plasmon_and_onset": "across c", "lowest_plasmon_eV": 12.26, "interband_onset_eV": null, "reflectance_percent": {"450 nm": 65, "550 nm": 67, "633 nm": 65, "650 nm": 64}, "permittivity_at_633_nm": {"ε1": -7.7, "ε2": 32}, "interband_ε2": {"0.5 eV": 68, "0.75 eV": 52, "1 eV": 38, "1.25 eV": 34, "1.5 eV": 34, "2 eV": 31, "3 eV": 14, "5 eV": 7.2}, "plasmonic_quality_−ε1/ε2_at_633_nm": 0.24, "colour_CIELAB": {"L*": 85, "a*": -1, "b*": 1, "C*": 2}, "sunlight_absorbed_by_an_opaque_piece_percent": 32, "daylight_through_a_10_nm_film_percent": 15, "width_of_hyperbolic_range_eV": 0.0, "absorption_of_a_small_sphere_in_water_um2_per_um3": {"400 to 700 nm": 12, "700 to 1350 nm": 4.1}, "mean_interband_ε2_from_800_to_2500_nm": 43}, "ground_state": {"method": "r²SCAN", "program": "dft", "energy_above_hull_meV_per_atom": 0, "magnetic_order": "none"}, "notes_on_the_results": {"notes": ["The free electrons' plasma energy is 4.95 eV (5.5 across c and 3.7 along c). The plasmon is given for light polarised across c, where the crystal conducts best. With the transitions between bands, the lowest plasmon lies at 12.26 eV, where that polarisation's ε₁ rises through zero and ε₂, with the free electrons' part, is 0.28.", "For light polarised across c, the ε₂ of the transitions between bands is already over 1 at 0.3 eV, the lowest energy that is looked at, so no onset is given. A clear window, in which it stays under 1 just above the plasmon, is looked for only where the plasmon lies under 5 eV.", "At 633 nm, depending on the polarisation, it reflects 64% across c and 68% along c, a contrast of 4 points.", "The absorption of a small sphere of it in water has no strong, clear peak between 0.5 and 5 eV, but rises to 72 μm² per μm³ by 5 eV. The sphere's plasmon needs ε₁ near −3.5 and a small ε₂."]}, "run_times": {"this_property": ["r²SCAN single point with independent-particle optics (11 atoms, 256 k-points, 128-point k-mesh for the optics, 161 bands, k·p interpolation between the k-points): 2.5 min on 4 vCPUs (AMD EPYC)."]}}